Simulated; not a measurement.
{"formula": "Ca3Al2Ge3", "space_group": "Cmcm", "property": "plasma frequency and Fermi velocity", "method": {"name": "r²SCAN", "program": "The DFT code and BoltzTraP2 26.3.1", "known_error": "In our tests on 28 metals, its plasma frequencies missed the measured ones by 13% in the median and were mostly too high, most of all in the magnets Fe and FeSn, at 1.7 and 2.6 times the measured."}, "notes": ["BoltzTraP2 interpolated the bands from 4942 irreducible k-points. The sums over the Fermi surface are at 300 K, without spin–orbit coupling. The plasma frequency is Drude's, unscreened. All electrons are taken to have one mean free path λ, which isn't calculated. Correlations that make electrons heavier are left out."], "caution": "Some of these results are doubtful; see the notes after them.", "structure": {"cell": {"a": 4.258, "b": 11.853, "c": 14.44}, "sites": [["Ca", "4c", 0, 0.1639, 0.25], ["Ca", "8f", 0, 0.4351, 0.1113], ["Al", "8f", 0, 0.261, 0.5906], ["Ge", "4c", 0, 0.8492, 0.25], ["Ge", "8f", 0, 0.127, 0.0507]], "relaxed_in": "r²SCAN", "starting_structure": "a calculated one from the Alexandria database"}, "values": {"plasma_frequency_eV": 0.47, "rms_fermi_velocity_1e5_m_per_s": 2.33, "resistivity_times_mean_free_path_1e-16_ohm_m2": 582, "lowest_plasma_frequency_eV": 0.38, "highest_plasma_frequency_eV": 0.59, "resistivity_times_mean_free_path_along_best_axis_1e-16_ohm_m2": 360, "resistivity_times_mean_free_path_along_worst_axis_1e-16_ohm_m2": 863}, "ground_state": {"method": "r²SCAN", "program": "dft", "energy_above_hull_meV_per_atom": 53, "magnetic_order": "none"}, "notes_on_the_results": {"notes": ["The plasma frequency is 0.59 eV along a, 0.40 along c and 0.38 along b, with a root mean square of 0.47. On their own k-mesh, these sums have 0.035 states per eV and atom at the Fermi level.", "The resistivity times λ is 360 × 10⁻¹⁶ Ω m² along a, 825 along c and 863 along b, with a harmonic mean of 582.", "In this method it has few carriers, whose number rests on a slight overlap of the bands, so these figures are only rough.", "The remaining notes are on the crystal's structure and ground state.", "The crystal lies 53 meV per atom above another structure of this formula, one from the Materials Project in space group Pnma.", "The ground state's bands, in r²SCAN, touch or overlap only slightly, and that functional can close a real gap."]}, "run_times": {"this_property": ["r²SCAN single point with band energies, 14 runs (16 atoms, 180 k-points): from 15 s (bands at 50 k-points) to 3.0 min (bands at 1,647 k-points) on 16 vCPUs (Intel Xeon), summing to 16 min.", "BoltzTraP2, band interpolation and Boltzmann transport, 5 runs (16 atoms): from 2 s (7 bands, 50 irreducible k-points) to 16 s (8 bands, 1,877 irreducible k-points) on 4 vCPUs (AMD EPYC), summing to 25 s.", "BoltzTraP2, band interpolation and Boltzmann transport (16 atoms, 8 bands, 4,942 irreducible k-points): 68 s on 32 vCPUs (AMD EPYC).", "Together these used 4.9 vCPU-hours."]}}